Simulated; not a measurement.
{"formula": "Ba2InO3Br", "space_group": "P4/nmm", "property": "shifts of the vibrations at Γ with pressure", "method": {"name": "harmonic modes at Γ, from force constants by perturbation theory in r²SCAN, in cells with 2% less and more volume, with the shape and atoms relaxed", "program": "The DFT code, with our own scripts for the modes and their slopes", "known_error": "In our tests on 14 insulators without moments, half of 62 measured slopes, all under 10 cm⁻¹ per GPa, were met within 0.4, and nine in ten within 1.1."}, "notes": ["A Grüneisen parameter is −d ln ν/d ln V, and a slope is that times the frequency over the bulk modulus, both at zero pressure and 0 K.", "Under 50 cm⁻¹ neither a Grüneisen parameter nor a slope counts as a value, since a small error in the forces can change them much.", "In our tests, two codes' Grüneisen parameters differed by up to 0.15 for lines above 170 cm⁻¹, and mostly by up to 0.4 for those from 90 to 150, and none under 90 was compared. For a line near 90 cm⁻¹ that pressure softens fast, they were −5.9 and −4.4.", "Polar modes are taken at their transverse frequencies.", "The remaining notes are on the crystal's structure and ground state.", "The gap in r²SCAN is typically 20 to 30% too narrow, by our tests."], "structure": {"origin_choice": 2, "cell": {"a": 4.26, "c": 15.612}, "sites": [["Ba", "2c", 0.25, 0.25, 0.0912], ["Ba", "2c", 0.25, 0.25, 0.3374], ["In", "2c", 0.25, 0.25, 0.7947], ["O", "2c", 0.25, 0.25, 0.9284], ["O", "4f", 0.75, 0.25, 0.2277], ["Br", "2c", 0.25, 0.25, 0.5779]], "relaxed_in": "r²SCAN", "starting_structure": "a calculated one from the Materials Project"}, "values": {"highest_mode_slope_cm-1_per_GPa": null, "highest_mode_gruneisen_parameter": null, "least_gruneisen_parameter_of_modes_from_50_cm-1": null, "modes": [{"frequency_cm-1": 38, "symmetry": "Eg", "allowed_in": "Raman", "gruneisen_parameter": null, "slope_cm-1_per_GPa": null, "kinetic_energy_and_motion": "Ba 54%, In 23%, Br 16%"}, {"frequency_cm-1": 57, "symmetry": "Eu", "allowed_in": "infrared", "gruneisen_parameter": 1.7, "slope_cm-1_per_GPa": 1.9, "kinetic_energy_and_motion": "Ba 79%, Br 19%"}, {"frequency_cm-1": 65, "symmetry": "Eg", "allowed_in": "Raman", "gruneisen_parameter": 2.7, "slope_cm-1_per_GPa": 3.4, "kinetic_energy_and_motion": "Ba 85%"}, {"frequency_cm-1": 68, "symmetry": "A1g", "allowed_in": "Raman", "gruneisen_parameter": 5.7, "slope_cm-1_per_GPa": 7.8, "kinetic_energy_and_motion": "Ba 51%, Br 32%"}, {"frequency_cm-1": 71, "symmetry": "A2u", "allowed_in": "infrared", "gruneisen_parameter": 3.0, "slope_cm-1_per_GPa": 4.2, "kinetic_energy_and_motion": "Br 70%, Ba 24%"}, {"frequency_cm-1": 95, "symmetry": "Eu", "allowed_in": "infrared", "gruneisen_parameter": 1.3, "slope_cm-1_per_GPa": 2.5, "kinetic_energy_and_motion": "O 41%, In 25%, Br 25%"}, {"frequency_cm-1": 105, "symmetry": "Eg", "allowed_in": "Raman", "gruneisen_parameter": 1.6, "slope_cm-1_per_GPa": 3.3, "kinetic_energy_and_motion": "In 38%, Br 32%, O 25%"}, {"frequency_cm-1": 117, "symmetry": "A1g", "allowed_in": "Raman", "gruneisen_parameter": 1.8, "slope_cm-1_per_GPa": 4.3, "kinetic_energy_and_motion": "Br 52%, In 37%"}, {"frequency_cm-1": 126, "symmetry": "Eu", "allowed_in": "infrared", "gruneisen_parameter": 1.5, "slope_cm-1_per_GPa": 3.8, "kinetic_energy_and_motion": "Ba 45%, Br 40%, O 15%"}, {"frequency_cm-1": 130, "symmetry": "A2u", "allowed_in": "infrared", "gruneisen_parameter": 1.4, "slope_cm-1_per_GPa": 3.5, "kinetic_energy_and_motion": "Ba 75%"}, {"frequency_cm-1": 133, "symmetry": "A1g", "allowed_in": "Raman", "gruneisen_parameter": 0.5, "slope_cm-1_per_GPa": 1.4, "kinetic_energy_and_motion": "Ba 63%, In 26%"}, {"frequency_cm-1": 134, "symmetry": "Eg", "allowed_in": "Raman", "gruneisen_parameter": 2.0, "slope_cm-1_per_GPa": 5.3, "kinetic_energy_and_motion": "Ba 45%, Br 44%"}, {"frequency_cm-1": 153, "symmetry": "A1g", "allowed_in": "Raman", "gruneisen_parameter": 0.8, "slope_cm-1_per_GPa": 2.6, "kinetic_energy_and_motion": "Ba 78%"}, {"frequency_cm-1": 153, "symmetry": "Eu", "allowed_in": "infrared", "gruneisen_parameter": 0.4, "slope_cm-1_per_GPa": 1.3, "kinetic_energy_and_motion": "O 49%, In 36%"}, {"frequency_cm-1": 156, "symmetry": "A2u", "allowed_in": "infrared", "gruneisen_parameter": 0.9, "slope_cm-1_per_GPa": 2.9, "kinetic_energy_and_motion": "In 45%, Ba 44%"}, {"frequency_cm-1": 175, "symmetry": "Eg", "allowed_in": "Raman", "gruneisen_parameter": 0.18, "slope_cm-1_per_GPa": 0.6, "kinetic_energy_and_motion": "O 72%, In 18%"}, {"frequency_cm-1": 209, "symmetry": "B1g", "allowed_in": "Raman", "gruneisen_parameter": 0.73, "slope_cm-1_per_GPa": 3.0, "kinetic_energy_and_motion": "O 100%"}, {"frequency_cm-1": 210, "symmetry": "B2u", "allowed_in": "neither Raman nor infrared", "gruneisen_parameter": 0.73, "slope_cm-1_per_GPa": 3.1, "kinetic_energy_and_motion": "O 100%"}, {"frequency_cm-1": 246, "symmetry": "Eg", "allowed_in": "Raman", "gruneisen_parameter": 0.93, "slope_cm-1_per_GPa": 4.6, "kinetic_energy_and_motion": "O 89%"}, {"frequency_cm-1": 246, "symmetry": "Eu", "allowed_in": "infrared", "gruneisen_parameter": 0.93, "slope_cm-1_per_GPa": 4.5, "kinetic_energy_and_motion": "O 88%"}, {"frequency_cm-1": 325, "symmetry": "A2u", "allowed_in": "infrared", "gruneisen_parameter": 0.08, "slope_cm-1_per_GPa": 0.5, "kinetic_energy_and_motion": "O 86%"}, {"frequency_cm-1": 390, "symmetry": "A1g", "allowed_in": "Raman", "gruneisen_parameter": 0.48, "slope_cm-1_per_GPa": 3.7, "kinetic_energy_and_motion": "O 92%"}, {"frequency_cm-1": 512, "symmetry": "Eu", "allowed_in": "infrared", "gruneisen_parameter": 1.03, "slope_cm-1_per_GPa": 10.5, "kinetic_energy_and_motion": "O 95%; stretches In–O"}, {"frequency_cm-1": 513, "symmetry": "Eg", "allowed_in": "Raman", "gruneisen_parameter": 1.03, "slope_cm-1_per_GPa": 10.6, "kinetic_energy_and_motion": "O 95%; stretches In–O"}, {"frequency_cm-1": 554, "symmetry": "A1g", "allowed_in": "Raman", "gruneisen_parameter": 0.5, "slope_cm-1_per_GPa": 5.6, "kinetic_energy_and_motion": "O 93%; stretches In–O"}, {"frequency_cm-1": 577, "symmetry": "A2u", "allowed_in": "infrared", "gruneisen_parameter": null, "slope_cm-1_per_GPa": null, "kinetic_energy_and_motion": "O 95%; stretches In–O"}], "bulk_modulus_GPa": 50, "percent_change_of_axes_for_1_percent_of_volume": {"a": 0.15, "c": 0.7}}, "ground_state": {"method": "r²SCAN", "program": "dft", "energy_above_hull_meV_per_atom": 0, "magnetic_order": "none"}, "notes_on_the_results": {"notes": ["The line at 577 cm⁻¹ moves too unevenly on the two sides to have a single slope. Squeezing and stretching give Grüneisen parameters of 0.66 and 0.37. Any other figure for such a line is the mean of the two sides', and counts as no value.", "A separate calculation of its harmonic spectrum, by frozen waves, found no imaginary mode at its own wavevectors."]}, "run_times": {"this_property": ["r²SCAN relaxation in a fixed cell, 7 runs (14 atoms, 144 k-points): from 11 s (4 steps) to 20 s (5 steps) on 16 vCPUs (AMD EPYC), summing to 96 s.", "r²SCAN DFPT Γ-point phonons with their ground state, 3 runs (14 atoms, 50 k-points): 17 to 27 s each on 16 vCPUs, summing to 67 s.", "Together these used 43 vCPU-minutes."]}}